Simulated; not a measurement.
{"film": "amorphous In–Ga oxide (In:Ga = 1:5)", "defect": "one added H", "method": "Plane-wave PAW DFT in VASP 6.6.1, with the potentials In_d, Ga_d_GW, Zn, O and H, at 450 eV, in a periodic amorphous cell of about 72 metal atoms, made self-consistent at the one k-point (¼, ¼, ¼). Each run begins with a rough one in PBEsol, which in a charged cell gives a BRMIX warning, as it starts from neutral atoms. Every run is a single point at a structure that r²SCAN relaxed in our DFT code, in a cell that a learned potential had quenched. A defect's structure is a minimum from a search about one site. It needn't be the lowest there, nor its charge the stable one. The cell has one defect for about 100 O, and a uniform background cancels any charge. Its O are matched to the perfect film's by the least movement, which also names any vacant site, and a distance from the defect is from the nearest of that site and its H. r²SCAN and LAK are meta-GGAs, and HSE06 is a screened hybrid. A quadrupole coupling, as NMR sees it, is C_Q = eQV_zz/h, where V_zz is the largest principal value in size of the electric field gradient at the nucleus, with the atoms at rest and no spin. η is that tensor's asymmetry, from 0 to 1, and near 1 the sign of C_Q means little. Q is 2.85783 for ²H, −25.58 for ¹⁷O, 772 for ¹¹⁵In, 107 for ⁷¹Ga and 122 for ⁶⁷Zn, in mb (Pyykkö, Mol. Phys. 116, 1328, 2018), the last good to 8%. The cores are frozen, so their polarisation is left out. The atoms described are any H, any hydroxyl's O, the nearest metal to any H on metal and, where electrons are trapped, the nearby metal or pair of metals whose spheres gain most s electrons in r²SCAN. Beside an H, those must also match the metals that hold the electrons in our DFT code. If that leaves no O or no metal, the most changed one is added, which is that within 4 Å whose 1s level the defect moves most, up or down. In, Ga and Zn count as bonded to O within 2.65, 2.35 and 2.5 Å, and to H within 2.45, 2.2 and 2.25, and H to O within 1.3.", "film's_making": "The film is modelled by 8 cubic, periodic and stoichiometric cells of 180 atoms, with no surface and no hydrogen of their own. A learned potential cooled each from a melt, at 10 K/ps from 1,900 to 700 K, at no pressure. r²SCAN relaxed the cells to zero pressure, though a cube keeps a shear stress of about 1 GPa, and aged them: it put a vacancy (neutral, and +2) or a proton at each O, or a hydride beside each metal atom, relaxed, undid that and relaxed again, and kept any form that was over 0.04 eV lower with no O–O or metal–metal bond. A wider search can still find lower ones. A sputtered or ALD film isn't made so, and its structure may differ.", "known_errors": "Against PySCF's r²SCAN with all electrons in 11 small molecules, the gradients at In, Ga and Zn were on average 10 to 12% too small with the usual potentials, and 2 to 4% with semicore ones, which free the next s and p shells. With either they were about 4% too small at O, and 3% too large at H. In four cells of amorphous InGaZnO₄, semicore potentials raised In's by 10%, Ga's by 9% and Zn's by 4%. No value here is corrected for that. In five defects' cells with the usual potentials, a cutoff of 600 eV or four k-points moved an element's in r²SCAN by under 1% on average. No larger cell was tried, and no second code has repeated a film.", "lab_check": "Against seven measured couplings of Zn, Ga and O in crystalline oxides and hydroxides, r²SCAN's median miss was 20%, which misses our bar of 15%, LAK's 20% and HSE06's 18%. r²SCAN's were 20 to 26% too small at three Ga, 43% at the one Zn, and up to 17% too large at three O. With semicore potentials, which we tried afterwards, its median miss was 18%. We found none at In or H, or in a film.", "series": "Quadrupole couplings: added H atoms in amorphous In–Ga oxide (In:Ga = 1:5)", "cell": {"name": "cell 5, site 150", "atoms_with_no_defect": "In12 Ga60 O108", "side_Å": 12.96, "film's_density_g/cm³": 5.5}, "charge": "−1", "hydrogen_is": "a hydroxyl", "atoms_within_4_Å_of_the_defect_or_described_below,_by_their_numbers_in_this_cell,_xyz_in_Å": "H 180: 0.00 0.00 0.00; O 176: -0.28 -0.80 -0.47; O 121: 0.29 -0.48 2.01; Ga 23: -0.51 -1.94 1.10; O 150: -1.33 1.79 0.73; O 106: 1.28 2.13 0.46; Ga 58: -0.53 1.16 2.33; Ga 37: -1.38 -0.19 -2.27; Ga 21: -0.04 2.64 -0.70; O 179: -0.73 1.65 -2.14; In 3: 1.47 -1.59 -1.81; O 175: 2.30 0.38 -1.79; O 102: -2.88 -0.18 -1.05; Ga 52: -3.02 1.11 0.26; O 152: 0.24 -0.48 -3.25; Ga 38: 2.04 0.07 2.70; Ga 27: 0.99 1.32 -3.04; O 155: -2.21 -1.93 1.85; O 99: 3.30 -0.05 1.25; In 7: 3.18 1.54 -0.14; O 145: 1.08 1.71 3.06; O 91: -1.85 -2.03 -2.53; O 126: 1.38 2.97 -2.03; O 144: -0.97 -3.73 0.08; O 111: 0.44 -3.27 2.02; Ga 71: 0.47 -3.92 -1.13", "about_this_form": ["Its H is bonded as at charge +1, and metals nearby trap the two further electrons. Except in Ga-rich films with no In, such forms nearly always lie over their site's form at +1 in HSE06, even with the Fermi level at the conduction edge.", "The film doesn't go back once this defect is undone, so its changes include a lasting rearrangement."], "nuclei": [{"nucleus": "²H of atom 180", "is": "a hydroxyl's H", "neighbours_(and_how_many_O_each_metal_has)": "nearest O at 0.970 and 2.09 Å; its O has Ga at 1.96 Å (5 O), Ga at 2.20 Å (6 O), In at 2.34 Å (4 O)", "C_Q_MHz": {"r²SCAN": 0.282, "LAK": 0.282, "HSE06": 0.284}, "η": {"r²SCAN": 0.07, "LAK": 0.08, "HSE06": 0.07}}, {"nucleus": "¹⁷O of atom 176", "is": "a hydroxyl's O", "neighbours_(and_how_many_O_each_metal_has)": "Ga at 1.96 Å (5 O), Ga at 2.20 Å (6 O), In at 2.34 Å (4 O); H at 0.970 Å", "from_the_defect_Å": 0.97, "in_the_perfect_film": "Ga at 1.85 Å (4 O), Ga at 1.96 Å (5 O), In at 2.04 Å (5 O)", "moved_from_there_Å": 1.66, "in_the_perfect_film_in_r²SCAN": {"C_Q_MHz": 5.92, "η": 0.43}, "C_Q_MHz": {"r²SCAN": -5.87, "LAK": -6.19, "HSE06": -5.87}, "η": {"r²SCAN": 0.89, "LAK": 0.82, "HSE06": 0.93}}, {"nucleus": "¹¹⁵In of atom 3", "is": "a metal with a share of the trapped electrons", "neighbours": "O at 2.15, 2.20, 2.33 and 2.34 Å; nearest metal Ga at 2.62 Å", "from_the_defect_Å": 2.82, "in_the_perfect_film": "O at 2.04, 2.13, 2.19, 2.21 and 2.23 Å; nearest metal In at 3.15 Å", "moved_from_there_Å": 0.34, "s_electrons_gained_in_r²SCAN": 0.21, "in_the_perfect_film_in_r²SCAN": {"C_Q_MHz": 316, "η": 0.78}, "C_Q_MHz": {"r²SCAN": -477, "LAK": -488, "HSE06": -506}, "η": {"r²SCAN": 0.2, "LAK": 0.19, "HSE06": 0.2}}, {"nucleus": "⁷¹Ga of atom 71", "is": "a metal with a share of the trapped electrons", "neighbours": "O at 1.86, 1.89 and 1.90 Å; nearest metal In at 2.62 Å", "from_the_defect_Å": 4.11, "in_the_perfect_film": "O at 1.85, 1.86, 1.95, 1.96 and 2.32 Å; nearest metal Ga at 3.04 Å", "moved_from_there_Å": 0.77, "s_electrons_gained_in_r²SCAN": 0.09, "in_the_perfect_film_in_r²SCAN": {"C_Q_MHz": -29.3, "η": 0.21}, "C_Q_MHz": {"r²SCAN": 13.2, "LAK": 13.2, "HSE06": 13.6}, "η": {"r²SCAN": 0.82, "LAK": 0.71, "HSE06": 0.82}}], "other_atoms_within_4_Å": {"columns": "the atom (and its neighbours), its distance from the defect in Å, C_Q in MHz in the perfect film in r²SCAN, the same here in r²SCAN, LAK and HSE06, and η here in r²SCAN", "rows": ["O 121 (Ga3) 2.09 5.10 5.02 4.70 5.19 0.18", "Ga 23 (5 O, was 4 O) 2.29 11.3 9.4 9.4 9.5 0.75", "O 150 (Ga3) 2.34 5.36 5.63 5.36 5.77 0.48", "O 106 (In2Ga) 2.53 4.78 4.47 4.23 4.61 0.49", "Ga 58 (4 O) 2.65 12.5 -10.1 -10.2 -10.8 1.00", "Ga 37 (6 O, was 5 O) 2.67 22.6 24.6 24.9 25.3 0.35", "Ga 21 (5 O) 2.73 -12.2 -13.3 -13.6 -13.7 0.78", "O 179 (Ga4) 2.80 -2.50 -2.35 -2.24 -2.44 0.10", "O 175 (In2Ga2) 2.94 1.62 1.34 1.41 1.25 0.79", "O 102 (Ga3) 3.07 4.97 5.35 5.12 5.46 0.81", "Ga 52 (4 O) 3.23 18.5 14.2 14.3 14.6 0.44", "O 152 (InGa2, was In2Ga2) 3.29 2.45 2.78 2.61 2.83 0.58", "Ga 38 (5 O) 3.38 -12.9 12.9 13.0 13.4 0.84", "Ga 27 (5 O) 3.46 20.5 25.4 25.6 26.1 0.50", "O 155 (InGa2) 3.46 6.31 6.09 5.74 6.29 0.39", "O 99 (InGa2) 3.53 5.57 5.74 5.31 6.00 0.44", "In 7 (5 O) 3.54 -223 -203 -201 -215 0.60", "O 145 (InGa2) 3.67 4.55 4.32 4.06 4.44 0.72", "O 91 (InGa2) 3.73 4.79 -4.48 -4.19 -4.68 0.93", "O 126 (Ga3) 3.85 4.12 4.44 4.16 4.60 0.88", "O 144 (Ga3, was Ga2) 3.86 5.65 4.85 4.66 4.93 0.76", "O 111 (Ga3) 3.87 4.55 3.76 -3.51 3.92 0.97"]}, "run_times": ["r²SCAN ground state, with core levels and field gradients, in VASP, 2 runs (180 to 181 atoms): 594 to 736 s each on 16 vCPUs (AMD EPYC).", "LAK ground state, with core levels and field gradients, in VASP (181 atoms): 752 s on 16 vCPUs (Intel Xeon).", "HSE06 ground state, with core levels and field gradients, in VASP (181 atoms): 3,138 s on 16 vCPUs (Intel Xeon)."]}